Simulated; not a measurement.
{"material": "ZrSi₂ on F-terminated diamond(001)", "family": "contacts to diamond", "design": {"semiconductor": "diamond", "face": "(001)", "contact": "ZrSi2", "termination": "F"}, "name": "ZrSi₂ on F-terminated diamond(001)", "semiconductor": "diamond", "semiconductor_face": "(001)", "contact": "ZrSi2", "contact_structure": "C49", "contact_space_group": "Cmcm", "spin": "none, so any magnetic order is left out", "terminating_element": "F", "segregated_element": null, "method": "Periodic cells of alternating semiconductor and contact, each with two interfaces and its own orientation of the contact, which takes the strain. The learned potential PET-MAD chose each cell's endings and arrangement. Our DFT code then relaxed all but the semiconductor's middle in r²SCAN (PAW, 480 eV). A barrier joins r²SCAN's Fermi level to the bulk's HSE06 band edges through the electrostatic potential in that middle, with spin–orbit coupling in the valence edge. It and the interface energy are means of the cell's two interfaces. The interface energy is against the bulk semiconductor and the strained contact, whose strain energy is the learned potential's, at the chemical potentials given, which are in the middle of any range that is left free, and against the pure element for any added atoms. That with no reservoir has each cell at the potentials that favour it least, of those that the two crystals allow. A relaxation has settled once its forces are under 0.12 eV/Å and the next step promises under 0.03 eV, or once they are under 0.35 eV/Å and two steps have gained under 0.03 eV.", "check_against_measurements": {"summary": "This method failed its comparison with measurements on such contacts. Against published hole barriers of 38 contacts on bare or terminated diamond, it was 0.62 eV off (root mean square), and 0.31 eV too high on average. The difference between two contacts or terminations was 0.66 eV off, which ties with the 0.67 eV of predicting none. Compounds and interface energies are unchecked. That comparison came before terminated faces were made to keep their order, and a rerun of most of those cases was no better. The calculated gap is 5.30 eV, against a measured 5.47 (as quoted by Baumann and Nemanich, Journal of Applied Physics 83, 2072, 1998). So these values are this method's, and aren't known to be a real contact's.", "properties": {}}, "notes": ["with one cell, the barrier is that of the arrangement found, and another search could give a different one", "the interface energy includes the added atoms' binding, against their own gas or crystal, so it can be negative", "every interface is clean and at 0 K; the search lets the outer 3 to 4 Å of each crystal mix, which for a reactive metal can take up most or all of the contact, as that may be only 11 Å thick", "the search is short and can miss the lowest arrangement, and the barriers have no image lowering or band bending", "the k-mesh is shifted to leave out the zone's centre, so states at a band's very edge aren't sampled; a negative barrier means that the Fermi level lies in the band, and its size is rough", "VASP supplied the band edges' small steps from the k-mesh to the true extrema, and the spin–orbit shift", "each face has one terminating atom for each of its outer atoms, and the search favoured arrangements that keep that layer on it under the contact"], "electron_barrier_eV": 0.45, "hole_barrier_eV": 4.85, "hse06_band_gap_eV": 5.3, "interface_energy_J_per_m2": -2.46, "interface_energy_with_no_reservoir_J_per_m2": -1.83, "values_are": "means over the cells", "cells_without_a_result": 0, "barrier_standard_error_eV": 0.23, "barrier_standard_error_is": "from the 0.23 eV by which such a contact's cells usually scatter", "chemical_potentials_against_the_elements_eV": {"C": 0.0, "Zr": -0.99, "Si": -0.5}, "cells": [{"contact_face": "(010)", "contact_strains_percent": [-2.9, -3.4], "area_angstrom2": 25.4, "formula": "C80F8Si20Zr12", "electron_barrier_eV": 0.45, "hole_barrier_eV": 4.85, "interface_energy_J_per_m2": -2.46, "k_mesh": [6, 6, 1], "largest_force_eV_per_angstrom": 0.233, "relaxation_settled": true, "thickest_mixed_layer_angstrom": 0.0, "contact_atoms": 32, "contact_atoms_over_3.6_angstrom_from_the_semiconductors": 32, "structure_from_the_learned_potential": {"lattice_angstrom": [[5.035, 0.0, 0.0], [0.0, 5.035, 0.0], [-1.266, -2.57, 42.592]], "species": ["Zr", "Zr", "Si", "Si", "Si", "Si", "Zr", "Zr", "F", "F", "F", "F", "C", "C", "C", "C", "C", "C", "C", "C", "C", "C", "C", "C", "C", "C", "C", "C", "C", "C", "C", "C", "C", "C", "C", "C", "C", "C", "C", "C", "C", "C", "C", "C", "C", "C", "C", "C", "C", "C", "C", "C", "C", "C", "C", "C", "C", "C", "C", "C", "C", "C", "C", "C", "C", "C", "C", "C", "C", "C", "C", "C", "C", "C", "C", "C", "C", "C", "C", "C", "C", "C", "C", "C", "C", "C", "C", "C", "C", "C", "C", "C", "F", "F", "F", "F", "Zr", "Zr", "Si", "Si", "Si", "Si", "Zr", "Zr", "Si", "Si", "Si", "Si", "Zr", "Zr", "Si", "Si", "Si", "Si", "Zr", "Zr", "Si", "Si", "Si", "Si"], "cartesian_positions_angstrom": [[5.009, 1.289, -14.859], [2.491, 3.807, -14.859], [2.492, 1.289, -13.938], [5.01, 3.807, -13.937], [3.752, 5.067, -12.369], [1.231, 2.539, -12.368], [3.751, 2.549, -11.737], [1.236, 5.053, -11.734], [3.798, 2.525, -9.248], [1.262, 5.014, -9.246], [3.782, 0.024, -9.194], [1.264, 2.488, -9.197], [3.778, 2.975, -7.914], [1.261, 4.574, -7.913], [1.257, 2.962, -7.912], [3.778, 4.587, -7.913], [2.52, 4.962, -7.137], [2.519, 2.585, -7.134], [5.037, 4.96, -7.136], [5.035, 2.59, -7.129], [2.518, 1.254, -6.312], [5.036, 1.256, -6.311], [2.52, 3.774, -6.15], [-0.002, 3.777, -6.146], [3.775, 1.258, -5.384], [1.262, 1.262, -5.387], [1.259, 3.776, -5.295], [3.776, 3.776, -5.289], [3.775, 2.509, -4.448], [1.259, 2.51, -4.449], [3.776, 0.007, -4.449], [1.259, 0.011, -4.451], [2.518, 2.518, -3.561], [2.518, 0.0, -3.561], [0.0, 2.518, -3.561], [0.0, 0.0, -3.561], [2.518, 3.777, -2.67], [2.518, 1.259, -2.67], [0.0, 3.777, -2.67], [0.0, 1.259, -2.67], [3.777, 1.259, -1.78], [3.777, 3.777, -1.78], [1.259, 1.259, -1.78], [1.259, 3.777, -1.78], [3.777, 2.518, -0.89], [3.777, 5.036, -0.89], [1.259, 2.518, -0.89], [1.259, 5.036, -0.89], [0.0, 0.0, 0.0], [0.0, 2.518, 0.0], [2.518, 0.0, 0.0], [2.518, 2.518, 0.0], [0.0, 1.259, 0.89], [0.0, 3.777, 0.89], [2.518, 1.259, 0.89], [2.518, 3.777, 0.89], [1.259, 3.777, 1.78], [1.259, 1.259, 1.78], [3.777, 3.777, 1.78], [3.777, 1.259, 1.78], [1.259, 0.0, 2.67], [1.259, 2.518, 2.67], [3.777, 0.0, 2.67], [3.777, 2.518, 2.67], [2.518, 2.518, 3.561], [2.518, 0.0, 3.561], [5.036, 2.518, 3.561], [5.036, 0.0, 3.561], [2.52, 1.246, 4.45], [5.034, 1.246, 4.448], [5.038, 3.789, 4.448], [2.518, 3.79, 4.451], [1.26, 3.789, 5.338], [1.258, 1.247, 5.337], [3.778, 1.249, 5.338], [3.78, 3.791, 5.338], [1.26, 2.52, 6.176], [3.779, 2.519, 6.177], [1.261, -0.0, 6.276], [3.776, 0.003, 6.276], [2.519, 2.519, 7.03], [0.002, 2.518, 7.031], [2.519, -0.002, 7.204], [0.001, 0.002, 7.201], [2.516, 1.334, 8.018], [2.522, 3.701, 8.024], [5.038, 1.334, 8.019], [5.033, 3.704, 8.017], [1.258, 3.329, 8.792], [1.26, 1.72, 8.801], [3.778, 1.707, 8.792], [3.782, 3.315, 8.804], [1.258, 3.808, 10.074], [3.788, 1.236, 10.076], [1.264, 1.264, 10.133], [3.78, 3.773, 10.135], [3.739, 3.75, 12.623], [1.218, 1.247, 12.622], [3.733, 1.235, 13.247], [1.22, 3.764, 13.248], [2.479, 2.499, 14.822], [4.997, -0.019, 14.824], [4.997, 2.5, 15.747], [2.479, -0.018, 15.747], [1.223, 1.241, 17.915], [3.74, 3.758, 17.915], [1.223, 3.758, 17.92], [3.74, 1.24, 17.92], [2.481, 2.499, 20.098], [4.999, -0.019, 20.098], [4.999, 2.499, 20.968], [2.482, -0.018, 20.968], [1.223, 1.238, 22.51], [3.74, 3.756, 22.51], [3.741, 1.238, 23.382], [1.223, 3.756, 23.382], [5.002, -0.02, 25.559], [2.484, 2.497, 25.559], [5.001, 2.496, 25.564], [2.484, -0.021, 25.564]]}, "structure_relaxed_in_r2scan": {"lattice_angstrom": [[5.035, 0.0, 0.0], [0.0, 5.035, 0.0], [-1.288, -2.56, 43.073]], "species": ["Zr", "Zr", "Si", "Si", "Si", "Si", "Zr", "Zr", "F", "F", "F", "F", "C", "C", "C", "C", "C", "C", "C", "C", "C", "C", "C", "C", "C", "C", "C", "C", "C", "C", "C", "C", "C", "C", "C", "C", "C", "C", "C", "C", "C", "C", "C", "C", "C", "C", "C", "C", "C", "C", "C", "C", "C", "C", "C", "C", "C", "C", "C", "C", "C", "C", "C", "C", "C", "C", "C", "C", "C", "C", "C", "C", "C", "C", "C", "C", "C", "C", "C", "C", "C", "C", "C", "C", "C", "C", "C", "C", "C", "C", "C", "C", "F", "F", "F", "F", "Zr", "Zr", "Si", "Si", "Si", "Si", "Zr", "Zr", "Si", "Si", "Si", "Si", "Zr", "Zr", "Si", "Si", "Si", "Si", "Zr", "Zr", "Si", "Si", "Si", "Si"], "cartesian_positions_angstrom": [[5.014, 1.278, -15.17], [2.496, 3.795, -15.17], [2.496, 1.277, -14.233], [5.014, 3.795, -14.233], [3.755, 5.057, -12.657], [1.238, 2.533, -12.657], [3.757, 2.541, -12.051], [1.236, 5.049, -12.052], [3.774, 2.521, -9.224], [1.257, 5.042, -9.224], [3.776, 0.016, -9.202], [1.266, 2.508, -9.2], [3.778, 2.981, -7.924], [1.261, 4.575, -7.927], [1.261, 2.972, -7.923], [3.779, 4.584, -7.928], [2.519, 4.955, -7.135], [2.522, 2.598, -7.132], [5.039, 4.956, -7.134], [5.036, 2.601, -7.132], [2.518, 1.258, -6.32], [5.033, 1.259, -6.322], [2.52, 3.777, -6.148], [0.003, 3.779, -6.146], [3.777, 1.259, -5.39], [1.257, 1.263, -5.393], [1.262, 3.779, -5.294], [3.779, 3.776, -5.296], [3.776, 2.51, -4.451], [1.259, 2.512, -4.45], [3.777, 0.007, -4.451], [1.259, 0.012, -4.452], [2.518, 2.518, -3.561], [2.518, 0.0, -3.561], [0.0, 2.518, -3.561], [0.0, 0.0, -3.561], [2.518, 3.777, -2.67], [2.518, 1.259, -2.67], [0.0, 3.777, -2.67], [0.0, 1.259, -2.67], [3.777, 1.259, -1.78], [3.777, 3.777, -1.78], [1.259, 1.259, -1.78], [1.259, 3.777, -1.78], [3.777, 2.518, -0.89], [3.777, 5.036, -0.89], [1.259, 2.518, -0.89], [1.259, 5.036, -0.89], [0.0, 0.0, 0.0], [0.0, 2.518, 0.0], [2.518, 0.0, 0.0], [2.518, 2.518, 0.0], [0.0, 1.259, 0.89], [0.0, 3.777, 0.89], [2.518, 1.259, 0.89], [2.518, 3.777, 0.89], [1.259, 3.777, 1.78], [1.259, 1.259, 1.78], [3.777, 3.777, 1.78], [3.777, 1.259, 1.78], [1.259, 0.0, 2.67], [1.259, 2.518, 2.67], [3.777, 0.0, 2.67], [3.777, 2.518, 2.67], [2.518, 2.518, 3.561], [2.518, 0.0, 3.561], [5.036, 2.518, 3.561], [5.036, 0.0, 3.561], [2.516, 1.245, 4.45], [5.036, 1.246, 4.449], [5.037, 3.79, 4.45], [2.517, 3.79, 4.451], [1.259, 3.788, 5.34], [1.258, 1.247, 5.34], [3.776, 1.247, 5.334], [3.777, 3.788, 5.339], [1.26, 2.518, 6.182], [3.776, 2.515, 6.178], [1.261, -0.001, 6.284], [3.776, 0.002, 6.28], [2.519, 2.518, 7.033], [-0.001, 2.516, 7.03], [2.52, 0.001, 7.212], [-0.001, 0.001, 7.209], [2.516, 1.341, 8.023], [2.52, 3.696, 8.02], [5.037, 1.34, 8.021], [5.035, 3.695, 8.017], [1.26, 3.322, 8.807], [1.257, 1.724, 8.809], [3.777, 1.716, 8.809], [3.778, 3.314, 8.804], [1.26, 3.79, 10.083], [3.778, 1.237, 10.08], [1.255, 1.256, 10.118], [3.775, 3.77, 10.117], [3.726, 3.749, 12.827], [1.213, 1.242, 12.828], [3.729, 1.233, 13.444], [1.21, 3.758, 13.445], [2.469, 2.495, 15.012], [4.986, -0.023, 15.013], [4.986, 2.495, 15.937], [2.468, -0.023, 15.937], [1.209, 1.236, 18.097], [3.727, 3.754, 18.097], [1.209, 3.754, 18.103], [3.727, 1.236, 18.103], [2.468, 2.495, 20.288], [4.986, -0.023, 20.289], [4.986, 2.495, 21.146], [2.468, -0.023, 21.146], [1.209, 1.236, 22.682], [3.726, 3.753, 22.682], [3.726, 1.236, 23.542], [1.209, 3.753, 23.542], [4.985, -0.023, 25.731], [2.467, 2.494, 25.731], [4.985, 2.494, 25.737], [2.467, -0.023, 25.737]]}}], "notes_on_the_results": {"notes": ["the search could add or remove atoms at the chemical potentials given, as if from a reservoir, and the interface energy includes what that gained; had the two crystals been their only source, with pure elements left over, the same cells would give −1.83 J/m², or less if those elements reacted in turn"]}, "run_times": ["structure search with the learned potential PET-MAD (120 atoms): 1,022 s on 16 vCPUs (AMD EPYC).", "r²SCAN relaxation in our DFT code (120 atoms): 290 s on 16 vCPUs (AMD EPYC).", "r²SCAN single point in our DFT code (120 atoms): 400 s on 16 vCPUs (Intel Xeon)."]}